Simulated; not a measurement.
{"formula": "Sc2ReB6", "space_group": "Pbam", "property": "relaxed structure and formation energy", "method": {"name": "r²SCAN", "program": "dft", "known_error": "On alloys and other crystals with few anions or none in our tests, it missed measured formation enthalpies by 0.05 eV per atom and volumes by 1.5% on average. Its competing phases and elements may have used any of our builds. Put on one zero, their energies agreed within 0.13 meV per atom in nine of ten, but about one magnetic run in fifty ended in another state."}, "notes": ["A learned potential took the relaxation's first steps, and DFT finished it. No distortion of lower symmetry was looked for, except any that an order of spins or orbitals brings, so the crystal may be unstable against one.", "The values with spin–orbit coupling rest on a further run, with no atom moved. All the others leave it out.", "The hull is built from a list of measured and predicted phases of these elements, in the same method. Most of those were relaxed by a learned potential and then loosely by DFT, which in a few left the potential's cell as it was.", "In our tests the cohesive energies of 22 transition metals missed by 0.4 eV per atom on average, and a compound carries its elements' errors in proportion.", "The states at the Fermi level are averaged over about 0.1 eV.", "A label such as Sc1 counts that element's sites, in the structure's order.", "The formation energy is relative to hcp Sc (ferromagnetic in r²SCAN, unlike the real metal; the moments lower that metal by about 40 meV per Sc atom), hcp Re and α-rhombohedral B.", "Our list of phases has no other structure of this formula, so none was compared."], "values": {"formation_energy_eV_per_atom": -0.786, "energy_above_hull_meV_per_atom": 0, "cohesive_energy_eV_per_atom": 6.65, "band_gap_eV": 0.0, "states_at_fermi_level_per_eV_per_atom": 0.21, "unenhanced_sommerfeld_coefficient_mJ_per_K2_per_mol_of_atoms": 0.5, "density_g_per_cm3": 6.49, "volume_Å3_per_atom": 9.69, "magnetic_order": "none", "formation_energy_with_spin_orbit_eV_per_atom": -0.778, "band_gap_with_spin_orbit_eV": 0.0, "states_at_fermi_level_with_spin_orbit_per_eV_per_atom": 0.2, "dimensions_of_bonding": 3, "is_polar": false, "nearest_neighbours_Å": {"B–B": 1.73, "Re–B": 2.29, "Sc–B": 2.49}, "neighbours": {"Sc1": "12 B (2 at 2.49, 8 at 2.50 and 2 at 2.51 Å), 2 Re at 2.75 and 2.76 Å and 6 Sc at 3.06 to 3.51 Å", "Sc2": "14 B at 2.63 to 2.74 Å, 3 Re (1 at 2.99, 1 at 3.01 and 1 at 3.07 Å) and 5 Sc at 3.36 to 3.51 Å", "Re": "10 B at 2.29 to 2.34 Å and 5 Sc at 2.75 to 3.07 Å", "B1, B2, B4 and B5": "3 B at 1.73 to 1.80 Å, 2 Re at 2.29 to 2.34 Å and 4 Sc at 2.49 to 2.71 Å", "B3": "3 B (1 at 1.76, 1 at 1.78 and 1 at 1.84 Å) and 6 Sc (4 at 2.50 and 2 at 2.74 Å)", "B6": "3 B (1 at 1.78, 1 at 1.79 and 1 at 1.80 Å), 2 Re at 2.32 Å and 4 Sc (2 at 2.50 and 2 at 2.63 Å)"}, "shortest_distances_of_other_pairs_Å": {"Re–Re": 3.51}, "lowest_mixture_of_other_formulas": [{"formula": "ScB2", "space_group": "P6/mmm", "share_of_atoms": 0.667, "formation_energy_eV_per_atom": -0.903, "structure_is_from": "the Materials Project"}, {"formula": "ReB2", "space_group": "P6_3/mmc", "share_of_atoms": 0.333, "formation_energy_eV_per_atom": -0.459, "structure_is_from": "the Materials Project"}], "energy_above_that_mixture_meV_per_atom": -31}, "structure": {"cell": {"a": 8.898, "b": 11.174, "c": 3.51}, "sites": [["Sc", "4g", 0.0563, 0.1294, 0], ["Sc", "4g", 0.1779, 0.4137, 0], ["Re", "4g", 0.1398, 0.68, 0], ["B", "4h", 0.0207, 0.2878, 0.5], ["B", "4h", 0.0531, 0.5653, 0.5], ["B", "4h", 0.0976, 0.973, 0.5], ["B", "4h", 0.13, 0.8177, 0.5], ["B", "4h", 0.2049, 0.2362, 0.5], ["B", "4h", 0.2468, 0.0787, 0.5]], "relaxed_in": "r²SCAN", "before_relaxation": {"source": "a calculated one from the Materials Project", "space_group": "Pbam", "cell": {"a": 8.932, "b": 11.221, "c": 3.518}, "sites": [["Sc", "4g", 0.0552, 0.1287, 0], ["Sc", "4g", 0.1777, 0.4131, 0], ["Re", "4g", 0.1403, 0.6797, 0], ["B", "4h", 0.02, 0.2875, 0.5], ["B", "4h", 0.0534, 0.5651, 0.5], ["B", "4h", 0.0974, 0.9727, 0.5], ["B", "4h", 0.1309, 0.8176, 0.5], ["B", "4h", 0.2037, 0.2355, 0.5], ["B", "4h", 0.2459, 0.0778, 0.5]]}}, "notes_on_the_results": {"notes": ["The relaxed crystal is itself among the listed phases, one from the Materials Project, and the Materials Project or the COD lists a sample in its space group.", "No lower state came from starting with parallel or opposed spins."]}, "run_times": {"relaxation_and_ground_state": ["The learned potential PET-MAD, first guess at the structure, which DFT may not use (36 atoms): 10 s on 4 vCPUs (AMD EPYC).", "r²SCAN single point (36 atoms, 32 k-points, spin-polarised): 35 s on 4 vCPUs (AMD EPYC).", "r²SCAN single point, 11 runs: from 9 s (36 atoms, 96 k-points, light settings) to 40 s (72 atoms, 54 k-points, spin-polarised, light settings) on 16 vCPUs (AMD EPYC), summing to 3.7 min.", "r²SCAN relaxation (36 atoms, 126 k-points, 7 steps): 24 s on 16 vCPUs (AMD EPYC).", "r²SCAN single point with band energies (36 atoms, 144 k-points, bands at 162 k-points): 31 s on 16 vCPUs (AMD EPYC).", "r²SCAN single point with density of states (36 atoms, 72 k-points, 576-point k-mesh for the density of states): 22 s on 16 vCPUs (AMD EPYC).", "r²SCAN+SOC single point with density of states (36 atoms, 72 k-points, 576-point k-mesh for the density of states): 74 s on 16 vCPUs (AMD EPYC).", "Together these used 1.7 vCPU-hours."]}}